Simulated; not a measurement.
{"formula": "BaCa2MgSi2O8", "space_group": "P-3", "property": "core-level binding energy in X-ray photoemission", "of": {"line": "O 1s"}, "method": {"name": "HSE06 without the valence electrons' spin–orbit coupling, with a core electron taken out of one atom in a supercell of 42 atoms, and the valence electrons relaxed (ΔSCF)", "program": "dft", "known_error": "In our tests without moments, this calculation in HSE06 missed 25 measured lines of B to Ti by 0.45 eV on average, mostly on the low side."}, "notes": ["The hole leaves the supercell charged. The DFT code adds 0.82 eV for its periodic images, with the electrons' permittivity of 3.1 to 3.2 that it gives in r²SCAN.", "Counted from the valence band's top, an energy tells as much of that top as of the atom's charge, and a spectrum that is counted from the Fermi level would lie higher.", "The sites of O are numbered as the structure lists them, and a value without a site is the mean over its atoms.", "The energies are the calculation's own, with no measured line to set their scale. In the supercell, the DFT code's search for a lower state of the electrons was off. Satellites, vibrations and surfaces are left out.", "The remaining notes are on the crystal's structure and ground state.", "The gap in r²SCAN is typically 20 to 30% too narrow, by our tests."], "caution": "The crystal's structure or ground state is in some doubt; see the notes after the results.", "structure": {"cell": {"a": 5.425, "c": 6.8}, "sites": [["Ba", "1a", 0, 0, 0], ["Ca", "2d", "1/3", "2/3", 0.3407], ["Mg", "1b", 0, 0, 0.5], ["Si", "2d", "1/3", "2/3", 0.7727], ["O", "2d", "1/3", "2/3", 0.0085], ["O", "6g", 0.1163, 0.3544, 0.6752]], "relaxed_in": "r²SCAN", "starting_structure": "a measured one from the Crystallography Open Database"}, "values": {"binding_energy_from_the_valence_band_top_eV": 526.93, "binding_energy_from_the_valence_band_top_by_site_eV": {"O1": 526.47, "O2": 527.08}, "counted_from": "the valence band's top"}, "ground_state": {"method": "r²SCAN", "program": "dft", "energy_above_hull_meV_per_atom": 0, "magnetic_order": "none"}, "notes_on_the_results": {"notes": ["The same calculation in plain r²SCAN gives a mean of 528.41 eV. Part of that difference is the core's own, and alike in all of the element's crystals.", "The remaining notes are on the crystal's structure and ground state.", "Learned potentials relaxed some other structures of this formula and put them higher, and DFT didn't calculate them, so one may still be lower."]}, "run_times": {"this_property": ["HSE06 single point (14 atoms, 3×3×3 k-mesh): 10 s on 16 vCPUs (AMD EPYC).", "r²SCAN DFPT permittivity and Born charges with their ground state (14 atoms, 72 k-points, further k-points of its own for the field's response): 9 s on 16 vCPUs (AMD EPYC).", "pydefect, image-charge correction: 2 s on 4 vCPUs (AMD EPYC).", "HSE06 ΔSCF core-level binding energy from a ground state and a spin-polarised core-hole run, 2 runs (42 atoms, 9 k-points): 4.4 to 7.9 min each on 16 vCPUs (AMD EPYC).", "r²SCAN single point (14 atoms, 3×3×3 k-mesh): 6 s on 4 vCPUs (AMD EPYC).", "r²SCAN ΔSCF core-level binding energy from a ground state and a spin-polarised core-hole run, 2 runs (42 atoms, 9 k-points): 26 to 35 s each on 16 vCPUs (AMD EPYC).", "Together these used 3.7 vCPU-hours."]}}